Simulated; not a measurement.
{"formula": "K2Li2PaTe4", "space_group": "C2/m", "property": "relaxed structure and formation energy", "method": {"name": "r²SCAN+rVV10", "program": "dft", "known_error": "On compounds of Pa to Cm in our tests, with or without rVV10, it missed over 50 measured formation enthalpies by 0.07 to 0.08 eV per atom and 147 volumes by 2.2% on average. Its competing phases and elements may have used any of our builds. Put on one zero, their energies agreed within 0.13 meV per atom in nine of ten, but about one magnetic run in fifty ended in another state."}, "notes": ["A learned potential took the relaxation's first steps, and DFT finished it. No distortion of lower symmetry was looked for, except any that an order of spins or orbitals brings, so the crystal may be unstable against one.", "The values with spin–orbit coupling rest on a further run, with no atom moved and the spins started along c. All the others leave it out. With Pa to Cm we haven't tested the coupling's effect on the formation energy against measurement, and it can differ much between functionals and between programs.", "The hull is built from a list of measured and predicted phases of these elements, in the same method. Most of those were relaxed by a learned potential and then loosely by DFT, which in a few left the potential's cell as it was.", "In our tests the cohesive energies of Th to Cm missed by up to 1 eV per atom.", "A label such as Te1 counts that element's sites, in the structure's order.", "The formation energy is relative to bcc K, bcc Li, tetragonal Pa and trigonal Te.", "Our list of phases has no other structure of this formula, so none was compared.", "Few compounds of Pa have been made, so a missing competing phase is likelier than usual.", "A partly filled 5f shell has several states in r²SCAN, and a calculation can end in one that is up to 0.1 eV per atom above the lowest, with another gap and another ranking of the magnetic orders.", "The moments on protactinium are the spins alone, without the orbital moment, which opposes the spin and is usually as large or larger. The real moments on protactinium, and their order, may be quite different, or they may vanish.", "Protactinium has no stable isotope, so this crystal is radioactive.", "Its gap is called direct or indirect in the zone of the magnetic cell, which is twice as large as the crystal's primitive cell and folds its bands.", "With moments on an open 5f shell, the gap in r²SCAN+rVV10 was typically one to two thirds of HSE06's in our tests, both without spin–orbit coupling, which may narrow them.", "With spin–orbit coupling a gap in r²SCAN+rVV10 is usually too narrow, so it needn't be nearer the real one than the gap without.", "r²SCAN+rVV10 can choose the wrong magnetic order, or give one to a crystal that really has none."], "values": {"formation_energy_eV_per_atom": -1.245, "energy_above_hull_meV_per_atom": 0, "cohesive_energy_eV_per_atom": 3.69, "band_gap_eV": 0.85, "gap_is_direct": true, "least_direct_gap_eV": 0.85, "density_g_per_cm3": 4.79, "volume_Å3_per_atom": 32.08, "magnetic_order": "antiferromagnetic", "kind_of_order_is_decided_in_this_method": true, "net_moment_μB_per_formula_unit": 0.0, "formation_energy_with_spin_orbit_eV_per_atom": -1.24, "band_gap_with_spin_orbit_eV": 0.71, "dimensions_of_bonding": 3, "is_polar": false, "nearest_neighbours_Å": {"Li–Te": 2.75, "Pa–Te": 3.09, "K–Te": 3.56}, "neighbours": {"K": "7 Te at 3.56 to 3.73 Å", "Li": "4 Te (2 at 2.75, 1 at 2.76 and 1 at 2.82 Å) [LiTe₄ tetrahedron]", "Pa": "6 Te (2 at 3.09 and 4 at 3.11 Å) [PaTe₆ octahedron, angles 86 to 94°]", "Te1": "3 Li (2 at 2.75 and 1 at 2.82 Å), 1 Pa at 3.09 Å and 3 K (2 at 3.56 and 1 at 3.61 Å)", "Te2": "1 Li at 2.76 Å, 2 Pa at 3.11 Å and 4 K (2 at 3.70 and 2 at 3.73 Å)"}, "shortest_distances_of_other_pairs_Å": {"Li–Li": 3.13, "Li–Pa": 3.79, "K–Li": 3.83}, "lowest_mixture_of_other_formulas": [{"formula": "K2PaTe3", "space_group": "C2/m", "share_of_atoms": 0.667, "formation_energy_eV_per_atom": -1.274, "structure_is_by_analogy": true}, {"formula": "Li2Te", "space_group": "Fm-3m", "share_of_atoms": 0.333, "formation_energy_eV_per_atom": -1.178, "structure_is_from": "the Materials Project"}], "energy_above_that_mixture_meV_per_atom": -3}, "structure": {"cell": {"a": 16.434, "b": 4.534, "c": 8.285, "beta": 110.71}, "sites": [["K", "4i", 0.1373, 0, 0.5639], ["Li", "4i", 0.317, 0, 0.0095], ["Pa", "2a", 0, 0, 0], ["Te", "4i", 0.1994, 0, 0.1876], ["Te", "4i", 0.4851, 0, 0.2452]], "relaxed_in": "r²SCAN+rVV10", "before_relaxation": {"source": "a calculated one from the Alexandria database", "space_group": "C2/m", "cell": {"a": 16.56, "b": 4.555, "c": 8.401, "beta": 110.31}, "sites": [["K", "4i", 0.138, 0, 0.5651], ["Li", "4i", 0.3183, 0, 0.0112], ["Pa", "2a", 0, 0, 0], ["Te", "4i", 0.1977, 0, 0.1836], ["Te", "4i", 0.4855, 0, 0.242]]}}, "notes_on_the_results": {"notes": ["Through its 4 Te, Li shares edges with 2 Li and 2 Pa, and corners with 2 Li (Li–Te–Li 111°) and 1 Pa. Through its 6 Te, Pa shares edges with 4 Li and 2 Pa, and corners with 2 Li. That count leaves out K.", "The relaxed crystal is itself among the listed phases, one from Alexandria.", "Spin–orbit coupling changes the gap by at most a third, and on average narrows the direct gaps by under a third of the least one, so the bands are taken not to be inverted by it."]}, "run_times": {"relaxation_and_ground_state": ["The learned potential PET-MAD, first guess at the structure, which DFT may not use (9 atoms): 11 s on 4 vCPUs (Intel Xeon).", "r²SCAN+rVV10 single point, 4 runs (9 atoms, spin-polarised): from 63 s (48 k-points, light settings) to 99 s (60 k-points, light settings) on 4 vCPUs (Intel Xeon), summing to 4.9 min.", "r²SCAN+rVV10 single point, 7 runs (spin-polarised): from 20 s (18 atoms, 36 k-points, light settings) to 7.2 min (9 atoms, 192 k-points) on 16 vCPUs (Intel Xeon), summing to 12 min.", "r²SCAN+rVV10 relaxation (9 atoms, 144 k-points, spin-polarised, 7 steps): 4.4 min on 16 vCPUs (Intel Xeon).", "r²SCAN+rVV10 single point (9 atoms, 48 k-points, light settings): 14 s on 4 vCPUs (Intel Xeon).", "r²SCAN+rVV10 single point, 3 runs (18 atoms, spin-polarised): from 15 s (30 k-points, light settings) to 29 s (64 k-points) on 16 vCPUs (Intel Xeon), summing to 65 s.", "r²SCAN+rVV10 relaxation (18 atoms, 36 k-points, spin-polarised, 5 steps): 61 s on 16 vCPUs (Intel Xeon).", "r²SCAN+rVV10 single point with band energies, 3 runs (18 atoms, spin-polarised): from 33 s (3×3×3 k-mesh, bands at 14 k-points) to 2.5 min (64 k-points, bands at 143 k-points) on 16 vCPUs (Intel Xeon), summing to 4.1 min.", "r²SCAN+rVV10+SOC single point with band energies, 2 runs (18 atoms, 3×3×3 k-mesh): 1.9 min (with a search for the band edges over many further k-points) and 2.6 min (bands at 14 k-points) on 16 vCPUs (Intel Xeon).", "Together these used 7.6 vCPU-hours."]}}